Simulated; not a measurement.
{"property": "capture of carriers at a defect's level", "host": "germanium", "formula": "Ge", "space_group": "Fd-3m", "defect": "Al on a site of Ge next to Ga on a site of Ge", "symbol": "Al_Ge–Ga_Ge", "level": "(0/-1)", "method": "Every value is calculated by DFT, and not measured, in a plane-wave PAW program. The cell has 216 sites, on the measured lattice (at 298 K, doi:10.1107/S0021889875010965). Each charge's start came from a search of many sites, shapes and spins in r²SCAN and HSE06, on an earlier build. HSE06 relaxed those starts. To find two states that a downhill path joins, one charge's structure is then given the other charge and relaxed. There is no spin–orbit coupling, dispersion term, vibrational entropy or narrowing of the gap by vibrations.", "no_result_in_HSE06": "Al_Ge–Ga_Ge(0) has a carrier that is spread over the cell. When the lowest Al_Ge–Ga_Ge(-1) was given a hole, a carrier stayed spread over the cell as it relaxed. No two localised states with their level in the gap were obtained. So it has no curves, which doesn't show that the real defect lacks this level.", "run_times": ["HSE06 relaxation and search for lower electronic states in the DFT code, 3 runs (216 atoms): 40 to 46 s each on one H100."]}